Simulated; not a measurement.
{"formula": "Ag2Mg2AsO6", "space_group": "C2/m", "property": "Bader charges", "method": {"name": "r²SCAN, with Bader's analysis of the density", "program": "our DFT code", "known_error": "In our tests on over 100 crystals, our DFT code's and VASP's mean charges of an element differed by 0.01 e in the median, and by about 0.3 e at most, in perchlorates, where our DFT code's match a calculation with all the electrons."}, "notes": ["A Bader charge is not an oxidation state: in a salt it's usually smaller, and in an alloy it also counts how the atoms share the space.", "Our own script averages the atoms' charges, and gives any maximum of the density on a bond between two like atoms of a non-metal or metalloid to those atoms.", "Electrons between the atoms, as in an electride, count as an atom's unless the density has a maximum there.", "The remaining notes are on the crystal's structure and ground state.", "Without a U, r²SCAN can turn an insulating oxide or halide with moments into a metal.", "r²SCAN can give a metal moments that are too large, or that the real one lacks, and can choose the wrong order."], "caution": "The crystal's structure or ground state is in some doubt; see the notes after the results.", "values": {"mean_charges_e": {"Ag": 0.77, "Mg": 1.75, "As": 2.81, "O": -1.31}, "mean_basin_volumes_Å3": {"Ag": 18.8, "Mg": 4.6, "As": 5.9, "O": 13.4}}, "structure": {"cell": {"a": 5.161, "b": 8.991, "c": 5.766, "beta": 93.48}, "sites": [["Ag", "4g", 0, 0.1577, 0], ["Mg", "4h", 0, 0.3367, 0.5], ["As", "2c", 0, 0, 0.5], ["O", "4i", 0.2788, 0, 0.3274], ["O", "8j", 0.1612, 0.1525, 0.6767]], "relaxed_in": "r²SCAN", "starting_structure": "a calculated one from the Alexandria database"}, "ground_state": {"method": "r²SCAN", "program": "our DFT code", "energy_above_hull_meV_per_atom": 88, "magnetic_order": "ferromagnetic", "kind_of_order_is_decided_in_this_method": false}, "notes_on_the_results": {"notes": ["The remaining notes are on the crystal's structure and ground state.", "The magnetic order is undecided, since a rougher run with opposed spins, which are slight within the atomic spheres, ended near or below parallel spins and wasn't followed up.", "The ground state's Fermi level lies about 0.5 eV below a gap of about 1.9 eV, with 1 hole between them for every 11 atoms."]}, "run_times": {"this_property": ["Our DFT code, r²SCAN single point with Bader charges (11 atoms, 720 k-points, spin-polarised): 43 s on 16 vCPUs (AMD EPYC)."]}}